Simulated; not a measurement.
{"material": "amorphous SiO₂/largely crystalline HfO₂ with an oxide layer of Hg, at 10.9×10¹⁴ cations/cm²", "family": "thinner and thicker dipole layers between amorphous silica and largely crystalline hafnia", "design": {"dopant": "Hg", "codopant": null, "share": 50, "cations": 12}, "added_cations_1e14_per_cm2": {"Hg": 10.88}, "method": "Learned potentials made this structure. NEP89 quenched the two films, and PET-MAD relaxed them, and then, with every mass set to 25 u, melted the middle of the stack at 5000 K, held it at 3200 K for 4.5 ps, cooled it to 1400 K in 9 ps and then to 100 K, and relaxed it. r²SCAN at 500 eV (PAW, Γ point, dipole correction) then relaxed it for up to 12 steps, towards 0.12 eV/Å. Atoms tagged 0 stayed where the potentials put them, and those tagged 2 moved as one body. The undoped stacks' and crystalline oxides' values were calculated beforehand in the DFT code, with the same PAW files. A threshold shift is the vacuum step of a blank, which is the same stack with a layer of HfO₂, less this stack's. The blank's layer has as many cations as this one. What HSE06 adds to the blank is taken from a blank with eight. No cell was tested for whether bonds still join the silica to the hafnia.", "check_against_measurements": "At this dose the method failed its check. With La, Al and Y, mean shifts from the blank were 0.37 V off, where predicting no shift gives 0.29, though the three came out in the measured order. From the stack with no layer, which wasn't the check's zero, they were 0.20 V off. The measured values were interpolated or scaled from other doses, and the other elements and quantities are unchecked at this one. No measured shift was compared for Hg.", "limits": "There is no silicon channel, gate metal or fixed charge, and the layer was put at the interface by hand. The potentials have no explicit long-range electrostatics. PET-MAD's energies favour large dipoles more than r²SCAN's do, so it probably exaggerates differences between layers. The slab's free faces can set its gap. The melt's height is fixed by an assumed volume for each oxide, which the added thickness mostly repeats.", "note": "This is one small glass. Its step scatters from glass to glass by 0.6 to 1.2 V, depending on the layer, so only the mean of many is a prediction. A state's shares are as the DFT code divides it among the atoms, and another division would give other shares.", "zero_of_the_shifts": "The blank only adds HfO₂ to HfO₂, which should shift nothing, yet its vacuum step lies 0.41 ± 0.05 V from that of the stack with no layer, for an unknown cause. So the zero of these shifts is unsure by about that much, and those from the blank were mostly more negative than the measured ones.", "r2SCAN": {"vacuum_step_hafnia_less_silica_eV": -0.502, "slab_gap_eV": 0.472, "highest_filled_state_shares": {"O": 0.57, "Si": 0.01, "Hf": 0.01, "Hg": 0.41}, "lowest_empty_state_shares": {"O": 0.74, "Si": 0.0, "Hf": 0.03, "Hg": 0.23}, "threshold_shift_V": -1.777, "largest_force_left_eV_per_angstrom": 0.13, "dopants": {"Hg": {"effective_coordination_number": 2.4, "oxygen_bond_angstrom": 2.13, "share_of_its_oxygens_on_Si": 0.29, "share_of_its_oxygens_on_Hf": 0.57}}, "Si_O_Si_bridges": 44, "oxygens_on_one_Si": 8, "O_O_bonds": 1}, "structure_from_the_learned_potentials": {"cell_angstrom": [10.5, 10.5, 31.0], "elements": "O O O Si O O Si O O Si Si Si O O Si Si O Si O Si O Si Si Si O O Si O Si O O O Si Si O O Si O O Si O O Si O O O O O O O O O O Si O Si Si O O Si O O O O O O O O Si O O O O Hf Hf O O O O O O O O Hf Hf O O Hf O O O Hf O O O O Hf Hf O O O O Hf O Hf O O O Hf O Hf Hf O O O O O Hf Hf Hf O O O Hf Hf O O Hf O Hf O O O Hf O Hf O O O O Hf O Hf O O Hg Hg Hg O O Hg Hg Hg Hg O O O Hg Hg Hg O O Hg O O O O Hg", "tags": "011011110011110001000010000011011101011110111101000011001110011110001010212112212221211212111111112222111222212212111221122122111222221121122211111111111111111111111111", "positions_angstrom": [[9.99, 1.163, 5.658], [7.128, 0.821, 11.351], [3.066, 1.012, 14.691], [6.334, 0.602, 7.448], [0.119, 8.388, 9.596], [6.945, 4.744, 13.596], [6.47, 3.457, 14.458], [0.81, 7.249, 11.911], [8.33, 4.993, 8.15], [7.31, 4.896, 9.415], [0.038, 1.58, 9.507], [4.253, 8.694, 10.124], [7.885, 8.872, 10.581], [10.458, 2.785, 10.577], [10.016, 8.405, 8.039], [2.273, 7.023, 7.268], [2.165, 5.665, 6.37], [7.283, 6.334, 13.903], [5.89, 4.426, 8.734], [10.462, 2.546, 6.447], [2.137, 4.033, 8.439], [7.879, 7.685, 6.225], [1.194, 5.694, 12.244], [8.198, 4.75, 6.534], [9.816, 9.944, 7.538], [5.176, 10.099, 6.896], [4.969, 8.501, 7.118], [7.59, 0.715, 6.429], [6.571, 0.768, 12.884], [6.987, 6.377, 10.013], [8.616, 7.689, 7.662], [4.053, 3.212, 13.36], [9.856, 4.272, 10.642], [1.233, 8.347, 10.813], [2.608, 6.528, 8.793], [4.785, 3.355, 14.627], [9.007, 10.452, 6.213], [10.264, 4.88, 12.087], [2.214, 5.154, 11.046], [7.844, 10.453, 10.187], [2.681, 1.489, 12.033], [3.49, 7.952, 6.673], [6.914, 7.632, 11.048], [8.719, 6.5, 14.641], [9.326, 0.568, 9.918], [4.963, 0.701, 12.912], [8.546, 9.016, 5.461], [8.233, 4.123, 10.497], [6.987, 0.029, 8.813], [0.841, 7.789, 7.317], [8.214, 6.169, 5.691], [1.482, 3.083, 6.086], [7.386, 7.083, 12.467], [3.679, 1.589, 13.315], [6.249, 7.796, 6.38], [5.566, 3.624, 7.335], [1.81, 5.24, 9.472], [6.831, 3.524, 16.018], [1.535, 0.971, 9.634], [2.477, 4.132, 6.854], [10.492, 2.224, 8.03], [7.018, 2.145, 13.652], [3.813, 10.284, 10.262], [2.816, 8.047, 10.509], [1.698, 5.43, 13.726], [5.664, 2.043, 7.648], [4.088, 3.887, 6.707], [4.992, 8.235, 8.707], [2.408, 0.401, 10.87], [6.736, 4.058, 6.287], [0.152, 5.237, 9.555], [9.41, 3.754, 6.104], [3.568, 0.473, 23.525], [9.004, 0.485, 21.369], [2.156, 5.73, 24.01], [4.913, 2.347, 21.659], [7.859, 0.165, 19.73], [8.776, 2.231, 25.49], [8.778, 9.227, 25.491], [2.392, 5.768, 21.9], [1.041, 0.48, 23.725], [6.292, 3.982, 23.725], [0.719, 9.231, 25.537], [6.446, 5.765, 20.123], [10.072, 0.48, 25.117], [2.453, 0.538, 20.059], [10.183, 5.72, 21.698], [2.157, 9.23, 24.01], [7.735, 3.979, 19.808], [8.777, 5.732, 25.492], [10.493, 0.414, 19.63], [9.039, 3.894, 21.41], [0.134, 5.721, 17.075], [4.926, 9.23, 21.564], [10.24, 2.176, 21.421], [7.63, 9.272, 21.898], [3.856, 7.443, 21.489], [3.918, 0.626, 21.419], [8.82, 7.474, 23.533], [3.527, 9.228, 25.483], [8.82, 0.476, 23.534], [0.718, 2.231, 25.538], [3.748, 7.961, 18.247], [2.612, 7.284, 19.853], [1.112, 5.692, 20.286], [6.293, 0.482, 23.725], [3.567, 3.977, 23.527], [1.039, 3.98, 23.722], [4.82, 7.48, 25.112], [7.678, 5.687, 21.824], [7.408, 9.231, 24.018], [2.155, 2.231, 24.01], [5.082, 4.305, 19.618], [5.966, 2.23, 25.538], [7.695, 7.58, 19.967], [7.796, 2.205, 21.92], [2.409, 4.049, 19.941], [4.82, 0.479, 25.11], [10.072, 3.98, 25.116], [1.266, 2.29, 20.022], [2.413, 2.301, 21.868], [1.042, 7.479, 23.724], [6.293, 7.482, 23.727], [3.872, 4.014, 21.356], [4.82, 3.98, 25.111], [5.967, 5.73, 25.539], [0.069, 7.465, 19.846], [6.381, 9.271, 20.096], [3.756, 6.405, 17.001], [7.407, 2.231, 24.017], [3.525, 2.228, 25.48], [3.527, 5.731, 25.482], [0.72, 5.729, 25.537], [10.072, 7.479, 25.116], [0.227, 0.178, 15.112], [9.098, 7.534, 21.395], [3.569, 7.476, 23.525], [7.11, 9.939, 13.622], [6.93, 5.94, 18.061], [8.817, 3.978, 23.534], [7.407, 5.731, 24.019], [5.966, 9.232, 25.538], [1.285, 9.242, 20.103], [5.45, 9.137, 17.988], [10.409, 4.077, 19.779], [2.612, 6.647, 15.198], [8.869, 4.85, 17.995], [6.405, 2.275, 19.735], [5.264, 0.515, 19.84], [10.19, 9.286, 21.552], [9.498, 10.298, 17.975], [8.954, 10.127, 14.335], [1.863, 9.19, 14.976], [9.805, 4.724, 14.863], [6.06, 6.887, 14.796], [1.296, 2.261, 17.973], [5.108, 7.429, 19.78], [9.723, 7.494, 16.824], [2.399, 1.684, 16.495], [10.427, 2.28, 14.934], [4.985, 5.755, 21.704], [5.395, 8.236, 11.176], [5.342, 4.793, 17.065], [2.38, 9.075, 21.827], [1.379, 9.802, 11.534], [2.159, 9.104, 18.145], [8.592, 9.166, 16.554], [6.256, 8.11, 16.404]]}, "structure_after_r2SCAN": {"cell_angstrom": [10.5, 10.5, 31.0], "elements": "O O O Si O O Si O O Si Si Si O O Si Si O Si O Si O Si Si Si O O Si O Si O O O Si Si O O Si O O Si O O Si O O O O O O O O O O Si O Si Si O O Si O O O O O O O O Si O O O O Hf Hf O O O O O O O O Hf Hf O O Hf O O O Hf O O O O Hf Hf O O O O Hf O Hf O O O Hf O Hf Hf O O O O O Hf Hf Hf O O O Hf Hf O O Hf O Hf O O O Hf O Hf O O O O Hf O Hf O O Hg Hg Hg O O Hg Hg Hg Hg O O O Hg Hg Hg O O Hg O O O O Hg", "tags": "011011110011110001000010000011011101011110111101000011001110011110001010212112212221211212111111112222111222212212111221122122111222221121122211111111111111111111111111", "positions_angstrom": [[9.99, 1.163, 5.658], [7.226, 0.847, 11.344], [3.231, 1.193, 14.589], [6.334, 0.602, 7.448], [0.141, 8.38, 9.593], [7.094, 4.814, 13.522], [6.53, 3.547, 14.357], [0.852, 7.242, 11.903], [8.33, 4.993, 8.15], [7.31, 4.896, 9.415], [0.066, 1.585, 9.499], [4.29, 8.682, 10.132], [7.928, 8.886, 10.53], [10.473, 2.78, 10.581], [10.016, 8.405, 8.039], [2.273, 7.023, 7.268], [2.165, 5.665, 6.37], [7.505, 6.38, 13.838], [5.89, 4.426, 8.734], [10.462, 2.546, 6.447], [2.137, 4.033, 8.439], [7.879, 7.685, 6.225], [1.248, 5.685, 12.234], [8.198, 4.75, 6.534], [9.816, 9.944, 7.538], [5.176, 10.099, 6.896], [4.969, 8.501, 7.118], [7.59, 0.715, 6.429], [6.653, 0.804, 12.866], [6.999, 6.382, 10.003], [8.616, 7.689, 7.662], [4.22, 3.282, 13.079], [9.874, 4.272, 10.647], [1.27, 8.338, 10.8], [2.608, 6.528, 8.793], [4.839, 3.514, 14.394], [9.007, 10.452, 6.213], [10.316, 4.87, 12.087], [2.247, 5.142, 11.026], [7.884, 10.465, 10.159], [2.746, 1.513, 11.936], [3.49, 7.952, 6.673], [6.972, 7.649, 11.019], [8.952, 6.497, 14.55], [9.368, 0.561, 9.886], [5.046, 0.716, 12.826], [8.546, 9.016, 5.461], [8.249, 4.135, 10.496], [6.987, 0.029, 8.813], [0.841, 7.789, 7.317], [8.214, 6.169, 5.691], [1.482, 3.083, 6.086], [7.555, 7.151, 12.418], [3.798, 1.68, 13.153], [6.249, 7.796, 6.38], [5.566, 3.624, 7.335], [1.815, 5.239, 9.467], [6.789, 3.672, 15.941], [1.565, 0.979, 9.585], [2.477, 4.132, 6.854], [10.492, 2.224, 8.03], [7.074, 2.192, 13.634], [3.846, 10.271, 10.218], [2.864, 8.026, 10.531], [1.813, 5.414, 13.695], [5.664, 2.043, 7.648], [4.088, 3.887, 6.707], [4.992, 8.235, 8.707], [2.445, 0.398, 10.806], [6.736, 4.058, 6.287], [0.16, 5.238, 9.555], [9.41, 3.754, 6.104], [3.913, 0.871, 23.34], [9.347, 0.904, 21.217], [2.5, 6.128, 23.825], [5.259, 2.646, 21.558], [8.034, 0.853, 19.546], [9.121, 2.629, 25.305], [9.123, 9.625, 25.306], [2.744, 6.18, 21.725], [1.385, 0.878, 23.54], [6.636, 4.379, 23.54], [1.063, 9.629, 25.352], [6.796, 6.138, 19.916], [10.417, 0.877, 24.932], [2.733, 0.938, 19.86], [10.539, 6.134, 21.539], [2.501, 9.628, 23.826], [8.124, 4.208, 19.576], [9.122, 6.129, 25.307], [10.725, 0.747, 19.402], [9.41, 4.285, 21.258], [0.438, 6.038, 16.803], [5.251, 9.631, 21.29], [10.597, 2.559, 21.212], [7.967, 9.717, 21.632], [4.176, 7.804, 21.296], [4.193, 1.0, 21.258], [9.164, 7.872, 23.348], [3.871, 9.626, 25.298], [9.165, 0.873, 23.349], [1.063, 2.629, 25.353], [4.074, 8.31, 18.031], [2.944, 7.663, 19.659], [1.466, 6.11, 20.13], [6.637, 0.88, 23.54], [3.912, 4.375, 23.342], [1.384, 4.378, 23.537], [5.165, 7.878, 24.927], [8.033, 6.044, 21.562], [7.753, 9.629, 23.833], [2.499, 2.629, 23.825], [5.58, 4.327, 19.538], [6.311, 2.628, 25.353], [8.011, 7.986, 19.768], [8.149, 2.622, 21.736], [2.789, 4.452, 19.77], [5.164, 0.877, 24.926], [10.417, 4.377, 24.931], [1.607, 2.712, 19.812], [2.751, 2.687, 21.667], [1.386, 7.877, 23.539], [6.638, 7.879, 23.542], [4.21, 4.304, 21.247], [5.165, 4.378, 24.926], [6.311, 6.127, 25.354], [0.393, 7.853, 19.658], [6.685, 9.648, 19.881], [4.025, 6.711, 16.875], [7.751, 2.629, 23.832], [3.87, 2.626, 25.296], [3.872, 6.129, 25.297], [1.064, 6.127, 25.352], [10.417, 7.877, 24.931], [0.524, 0.196, 14.361], [9.448, 7.935, 21.203], [3.914, 7.874, 23.34], [7.192, 9.989, 13.634], [7.204, 6.127, 17.914], [9.162, 4.376, 23.349], [7.752, 6.129, 23.834], [6.311, 9.63, 25.353], [1.614, 9.631, 19.901], [5.796, 9.495, 17.783], [10.743, 4.519, 19.601], [2.678, 6.901, 14.967], [9.204, 5.265, 17.83], [6.789, 2.609, 19.581], [5.53, 0.985, 19.594], [10.529, 9.69, 21.369], [9.76, 10.57, 17.775], [9.17, 10.116, 13.923], [2.377, 9.462, 14.77], [10.007, 4.678, 14.866], [6.329, 6.999, 14.766], [1.57, 2.709, 17.809], [5.456, 7.794, 19.581], [10.029, 7.806, 16.497], [2.578, 2.014, 16.323], [10.622, 2.241, 14.579], [5.299, 6.078, 21.392], [5.45, 8.243, 11.177], [5.503, 5.213, 16.642], [2.736, 9.478, 21.614], [1.423, 9.808, 11.486], [2.5, 9.47, 17.96], [8.88, 9.489, 16.328], [6.539, 8.452, 16.167]]}, "run_times": ["melt and quench of 2 cells with the learned potential PET-MAD, 64 runs (168 atoms): 2,185 to 7,542 s each on 4 vCPUs (AMD EPYC, Intel Xeon).", "r²SCAN relaxation, 117 runs (168 atoms): 182 to 1,627 s each on 16 vCPUs (AMD EPYC, Intel Xeon).", "HSE06 single point, 3 runs (168 atoms): 560 to 1,955 s each on 16 vCPUs (AMD EPYC, Intel Xeon)."]}